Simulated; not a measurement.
{"material": "amorphous SiO₂/largely crystalline HfO₂ with an oxide layer of 50% Ra and 50% Zr, at 10.9×10¹⁴ cations/cm²", "family": "thinner and thicker dipole layers between amorphous silica and largely crystalline hafnia", "design": {"dopant": "Ra", "codopant": "Zr", "share": 50, "cations": 12}, "added_cations_1e14_per_cm2": {"Ra": 5.44, "Zr": 5.44}, "method": "Learned potentials made this structure. NEP89 quenched the two films, and PET-MAD relaxed them, and then, with every mass set to 25 u, melted the middle of the stack at 5000 K, held it at 3200 K for 4.5 ps, cooled it to 1400 K in 9 ps and then to 100 K, and relaxed it. r²SCAN at 500 eV (PAW, Γ point, dipole correction) then relaxed it for up to 12 steps, towards 0.12 eV/Å. Atoms tagged 0 stayed where the potentials put them, and those tagged 2 moved as one body. The undoped stacks' and crystalline oxides' values were calculated beforehand in the DFT code, with the same PAW files. A threshold shift is the vacuum step of a blank, which is the same stack with a layer of HfO₂, less this stack's. The blank's layer has as many cations as this one. What HSE06 adds to the blank is taken from a blank with eight. No cell was tested for whether bonds still join the silica to the hafnia.", "check_against_measurements": "At this dose the method failed its check. With La, Al and Y, mean shifts from the blank were 0.37 V off, where predicting no shift gives 0.29, though the three came out in the measured order. From the stack with no layer, which wasn't the check's zero, they were 0.20 V off. The measured values were interpolated or scaled from other doses, and the other elements and quantities are unchecked at this one. No measured shift was compared for Ra. No measured shift was compared for Zr.", "limits": "There is no silicon channel, gate metal or fixed charge, and the layer was put at the interface by hand. The potentials have no explicit long-range electrostatics. PET-MAD's energies favour large dipoles more than r²SCAN's do, so it probably exaggerates differences between layers. The slab's free faces can set its gap. The melt's height is fixed by an assumed volume for each oxide, which the added thickness mostly repeats.", "note": "This is one small glass. Its step scatters from glass to glass by 0.6 to 1.2 V, depending on the layer, so only the mean of many is a prediction. A state's shares are as the DFT code divides it among the atoms, and another division would give other shares.", "zero_of_the_shifts": "The blank only adds HfO₂ to HfO₂, which should shift nothing, yet its vacuum step lies 0.41 ± 0.05 V from that of the stack with no layer, for an unknown cause. So the zero of these shifts is unsure by about that much, and those from the blank were mostly more negative than the measured ones.", "threshold_shift_of_all_cells_V": {"mean": -0.946, "standard_error": 0.072, "cells": 127, "mean_from_the_stack_with_no_layer": -0.534}, "r2SCAN": {"vacuum_step_hafnia_less_silica_eV": 0.606, "slab_gap_eV": 3.275, "highest_filled_state_shares": {"Si": 0.0, "O": 0.93, "Hf": 0.04, "Zr": 0.0, "Ra": 0.02}, "lowest_empty_state_shares": {"Si": 0.04, "O": 0.35, "Hf": 0.0, "Zr": 0.6, "Ra": 0.0}, "threshold_shift_V": -2.263, "largest_force_left_eV_per_angstrom": 0.352, "dopants": {"Ra": {"effective_coordination_number": 6.62, "oxygen_bond_angstrom": 2.808, "share_of_its_oxygens_on_Si": 0.09, "share_of_its_oxygens_on_Hf": 0.73}, "Zr": {"effective_coordination_number": 4.37, "oxygen_bond_angstrom": 2.009, "share_of_its_oxygens_on_Si": 0.16, "share_of_its_oxygens_on_Hf": 0.56}}, "Si_O_Si_bridges": 45, "oxygens_on_one_Si": 6, "O_O_bonds": 0}, "structure_from_the_learned_potentials": {"cell_angstrom": [10.5, 10.5, 31.0], "elements": "Si O Si Si Si O O O O Si O O Si O O O O O Si O O Si O O Si Si O Si O Si O O O O Si O O Si O Si O O O Si Si O Si Si Si O Si O O O Si O O O O O O O O Si O O O O O Si O O Hf O Hf O O O O O O Hf O O O Hf Hf O Hf O O Hf Hf Hf O O Hf O Hf O O Hf Hf Hf O Hf O O O Hf O O Hf Hf Hf O O O O O O Hf O O Hf O O O O O O O O O O Hf O O Hf Hf O O O O O Zr O O O O O Zr O Ra Zr O Zr O Ra O Ra Zr O O O O Ra Ra Zr O O Ra O O", "tags": "000010011100010000011100110110011101101110000110110000111001101111001000221212122212212122222111211121122122221122122121122111222221111112111111111111111111111111111111111111", "positions_angstrom": [[8.664, 9.329, 6.171], [10.185, 8.838, 6.11], [7.684, 6.596, 6.024], [7.259, 2.282, 8.45], [7.716, 8.776, 11.586], [2.057, 10.131, 6.092], [5.978, 1.662, 7.656], [2.755, 5.318, 11.086], [4.431, 6.768, 12.376], [1.771, 1.771, 8.936], [9.453, 3.037, 5.177], [3.985, 9.291, 7.567], [4.941, 5.082, 6.197], [0.575, 0.613, 8.922], [10.035, 4.465, 7.426], [1.264, 8.725, 8.156], [8.048, 9.364, 7.691], [1.68, 3.224, 8.223], [7.469, 8.053, 8.49], [4.804, 9.646, 10.053], [3.702, 7.374, 9.723], [4.901, 8.194, 13.029], [6.226, 5.941, 5.681], [8.746, 0.332, 5.56], [5.391, 4.407, 9.092], [4.041, 6.268, 10.868], [8.416, 2.32, 7.334], [8.192, 1.396, 11.28], [4.49, 3.183, 9.662], [5.539, 1.998, 6.11], [4.389, 0.881, 5.84], [0.6, 6.536, 11.928], [10.445, 8.723, 10.346], [7.742, 1.436, 9.726], [3.386, 0.126, 6.881], [1.751, 2.133, 10.545], [0.438, 4.964, 9.848], [2.026, 5.938, 6.044], [8.077, 10.346, 11.724], [3.68, 10.064, 11.143], [6.892, 3.798, 8.954], [6.88, 1.986, 5.187], [7.811, 8.13, 5.422], [4.512, 8.522, 8.868], [0.859, 4.606, 8.34], [9.699, 1.932, 11.584], [0.799, 2.24, 11.886], [1.22, 8.806, 6.534], [1.145, 5.164, 11.274], [5.348, 5.401, 10.412], [9.922, 4.499, 5.797], [8.8, 5.603, 5.402], [1.813, 5.718, 7.645], [5.887, 7.891, 8.35], [10.42, 8.018, 11.824], [0.865, 3.878, 12.239], [6.357, 8.552, 12.434], [4.932, 5.23, 7.8], [3.539, 5.602, 5.579], [4.062, 1.01, 11.798], [1.402, 1.351, 13.084], [0.9, 5.006, 5.281], [2.264, 9.874, 10.42], [0.971, 9.611, 9.455], [7.687, 8.228, 10.073], [8.866, 7.878, 12.289], [4.967, 3.49, 5.886], [1.839, 7.519, 5.791], [3.734, 9.188, 12.504], [8.409, 1.913, 5.763], [7.998, 6.759, 7.638], [3.024, 1.074, 8.125], [6.203, 5.296, 24.297], [7.315, 3.546, 24.007], [4.585, 0.226, 21.696], [10.036, 0.044, 23.809], [5.9, 1.823, 22.128], [7.646, 1.797, 25.821], [8.334, 0.659, 21.058], [4.837, 1.794, 25.773], [10.035, 3.539, 23.805], [3.539, 0.044, 25.396], [1.753, 1.796, 18.182], [2.067, 0.043, 24.004], [7.316, 0.048, 24.007], [3.376, 8.51, 16.507], [0.951, 1.793, 24.286], [6.075, 5.29, 22.127], [0.953, 8.794, 24.289], [2.395, 8.795, 25.818], [2.394, 1.796, 25.812], [8.791, 3.544, 25.394], [0.953, 5.292, 24.287], [10.087, 3.634, 21.657], [0.937, 8.824, 22.095], [0.414, 7.414, 19.767], [6.204, 8.798, 24.295], [0.61, 3.425, 20.024], [1.816, 8.95, 19.948], [3.494, 5.197, 21.715], [4.787, 0.046, 23.813], [4.634, 6.845, 21.67], [4.46, 3.442, 21.631], [8.79, 0.046, 25.396], [7.648, 5.295, 25.823], [6.579, 8.904, 15.921], [10.089, 1.795, 25.765], [4.837, 5.295, 25.772], [2.065, 7.044, 24.005], [6.201, 1.797, 24.296], [2.384, 2.736, 15.404], [10.321, 9.837, 15.986], [3.54, 7.043, 25.397], [3.537, 3.544, 25.396], [1.862, 1.775, 20.342], [10.034, 7.043, 23.805], [4.837, 8.793, 25.769], [8.27, 3.458, 20.919], [2.394, 5.294, 25.818], [5.058, 1.541, 15.01], [5.819, 3.489, 19.985], [8.793, 7.044, 25.397], [7.647, 8.8, 25.822], [0.504, 1.806, 22.095], [7.109, 5.091, 20.322], [3.086, 0.01, 20.31], [4.786, 7.044, 23.812], [10.089, 5.292, 25.762], [4.786, 3.544, 23.813], [2.066, 3.546, 24.0], [10.089, 8.789, 25.765], [0.55, 5.332, 22.147], [3.199, 7.7, 20.631], [8.859, 8.692, 21.776], [7.584, 5.295, 18.329], [1.132, 9.546, 14.617], [5.577, 6.439, 19.737], [7.315, 7.047, 24.012], [9.954, 10.371, 21.75], [10.142, 7.151, 21.653], [5.321, 4.189, 16.544], [8.664, 6.157, 20.828], [3.259, 1.825, 22.033], [5.132, 9.393, 17.098], [5.493, 8.807, 22.044], [8.783, 0.399, 16.831], [3.347, 3.078, 19.892], [4.204, 3.377, 13.05], [1.856, 7.832, 15.259], [5.656, 0.424, 19.985], [7.033, 2.304, 12.037], [3.385, 1.562, 14.122], [6.896, 6.907, 16.107], [4.433, 1.65, 17.759], [5.072, 2.686, 11.503], [3.95, 6.672, 17.02], [5.843, 5.816, 17.422], [0.996, 4.779, 16.923], [2.391, 5.394, 19.26], [2.228, 8.862, 18.001], [3.014, 5.279, 14.835], [0.907, 2.838, 16.776], [9.609, 2.199, 16.196], [4.937, 8.238, 14.626], [7.673, 1.396, 18.237], [0.652, 9.008, 12.812], [7.152, 2.968, 14.93], [9.681, 6.774, 17.29], [7.12, 1.85, 20.138], [7.491, 0.148, 15.369], [2.841, 10.35, 15.232], [7.141, 8.788, 19.872], [0.49, 0.067, 20.033], [8.027, 9.018, 17.363]]}, "structure_after_r2SCAN": {"cell_angstrom": [10.5, 10.5, 31.0], "elements": "Si O Si Si Si O O O O Si O O Si O O O O O Si O O Si O O Si Si O Si O Si O O O O Si O O Si O Si O O O Si Si O Si Si Si O Si O O O Si O O O O O O O O Si O O O O O Si O O Hf O Hf O O O O O O Hf O O O Hf Hf O Hf O O Hf Hf Hf O O Hf O Hf O O Hf Hf Hf O Hf O O O Hf O O Hf Hf Hf O O O O O O Hf O O Hf O O O O O O O O O O Hf O O Hf Hf O O O O O Zr O O O O O Zr O Ra Zr O Zr O Ra O Ra Zr O O O O Ra Ra Zr O O Ra O O", "tags": "000010011100010000011100110110011101101110000110110000111001101111001000221212122212212122222111211121122122221122122121122111222221111112111111111111111111111111111111111111", "positions_angstrom": [[8.664, 9.329, 6.171], [10.185, 8.838, 6.11], [7.684, 6.596, 6.024], [7.259, 2.282, 8.45], [7.784, 8.803, 11.539], [2.057, 10.131, 6.092], [5.978, 1.662, 7.656], [2.771, 5.376, 11.072], [4.518, 6.818, 12.373], [1.784, 1.774, 8.948], [9.453, 3.037, 5.177], [3.985, 9.291, 7.567], [4.941, 5.082, 6.197], [0.58, 0.621, 8.912], [10.035, 4.465, 7.426], [1.264, 8.725, 8.156], [8.048, 9.364, 7.691], [1.68, 3.224, 8.223], [7.469, 8.053, 8.49], [4.82, 9.689, 9.994], [3.717, 7.388, 9.733], [4.966, 8.291, 12.973], [6.226, 5.941, 5.681], [8.746, 0.332, 5.56], [5.416, 4.423, 9.093], [4.08, 6.29, 10.892], [8.416, 2.32, 7.334], [8.279, 1.418, 11.274], [4.556, 3.177, 9.646], [5.539, 1.998, 6.11], [4.389, 0.881, 5.84], [0.575, 6.511, 11.928], [10.498, 8.72, 10.362], [7.758, 1.459, 9.722], [3.386, 0.126, 6.881], [1.814, 2.136, 10.539], [0.456, 4.957, 9.848], [2.026, 5.938, 6.044], [8.196, 10.354, 11.652], [3.722, 10.13, 11.107], [6.92, 3.82, 8.906], [6.88, 1.986, 5.187], [7.811, 8.13, 5.422], [4.512, 8.522, 8.868], [0.859, 4.606, 8.34], [9.801, 1.917, 11.524], [0.874, 2.241, 11.888], [1.22, 8.806, 6.534], [1.177, 5.166, 11.281], [5.382, 5.437, 10.387], [9.922, 4.499, 5.797], [8.8, 5.603, 5.402], [1.813, 5.718, 7.645], [5.887, 7.891, 8.35], [10.454, 8.016, 11.85], [0.917, 3.87, 12.227], [6.368, 8.65, 12.265], [4.932, 5.23, 7.8], [3.539, 5.602, 5.579], [4.148, 1.056, 11.757], [1.485, 1.35, 13.084], [0.9, 5.006, 5.281], [2.298, 9.929, 10.386], [0.992, 9.623, 9.467], [7.763, 8.211, 10.04], [8.885, 7.88, 12.276], [4.967, 3.49, 5.886], [1.839, 7.519, 5.791], [3.741, 9.197, 12.42], [8.409, 1.913, 5.763], [7.998, 6.759, 7.638], [3.024, 1.074, 8.125], [6.568, 5.797, 24.114], [7.68, 4.047, 23.824], [4.948, 0.694, 21.502], [10.401, 0.544, 23.626], [6.266, 2.294, 21.927], [8.01, 2.298, 25.638], [8.646, 1.01, 20.736], [5.202, 2.294, 25.59], [10.4, 4.04, 23.622], [3.904, 0.544, 25.213], [2.065, 2.188, 18.069], [2.432, 0.543, 23.821], [7.682, 0.549, 23.824], [3.675, 8.877, 16.403], [1.316, 2.294, 24.103], [6.468, 5.78, 21.967], [1.318, 9.294, 24.105], [2.76, 9.295, 25.635], [2.759, 2.297, 25.629], [9.156, 4.044, 25.211], [1.318, 5.793, 24.104], [10.406, 4.236, 21.453], [1.291, 9.332, 21.93], [0.705, 7.924, 19.61], [6.569, 9.298, 24.112], [0.914, 3.907, 19.822], [2.151, 9.444, 19.822], [3.903, 5.677, 21.546], [5.152, 0.547, 23.63], [5.011, 7.333, 21.487], [4.809, 3.914, 21.436], [9.155, 0.546, 25.212], [8.012, 5.795, 25.64], [6.872, 9.31, 15.74], [10.454, 2.295, 25.582], [5.202, 5.796, 25.588], [2.43, 7.544, 23.822], [6.566, 2.297, 24.113], [2.616, 3.08, 15.368], [10.646, 10.201, 15.819], [3.904, 7.543, 25.214], [3.902, 4.044, 25.213], [2.183, 2.268, 20.206], [10.399, 7.543, 23.622], [5.202, 9.294, 25.585], [8.615, 3.79, 20.695], [2.759, 5.794, 25.634], [5.302, 1.926, 14.817], [6.189, 3.974, 19.783], [9.158, 7.545, 25.213], [8.012, 9.301, 25.639], [0.799, 2.336, 21.908], [7.508, 5.501, 20.2], [3.419, 0.503, 20.138], [5.151, 7.545, 23.629], [10.454, 5.792, 25.579], [5.151, 4.044, 23.63], [2.431, 4.046, 23.817], [10.454, 9.29, 25.581], [1.071, 5.83, 21.985], [3.536, 8.203, 20.516], [9.227, 9.103, 21.563], [8.017, 5.916, 18.26], [1.406, 9.868, 14.435], [5.965, 6.901, 19.62], [7.68, 7.548, 23.829], [10.252, 10.848, 21.573], [10.536, 7.602, 21.501], [5.742, 4.66, 16.407], [9.218, 6.218, 20.953], [3.61, 2.3, 21.878], [5.434, 9.814, 16.905], [5.87, 9.304, 21.867], [9.064, 0.806, 16.598], [3.679, 3.557, 19.732], [4.271, 3.572, 12.844], [2.152, 8.171, 15.178], [5.972, 0.878, 19.782], [7.181, 2.347, 12.044], [3.568, 1.889, 14.121], [7.215, 7.334, 15.935], [4.746, 2.058, 17.635], [5.216, 2.711, 11.491], [4.315, 7.081, 16.987], [6.24, 6.28, 17.338], [1.316, 5.215, 16.774], [2.673, 5.916, 19.187], [2.499, 9.23, 17.87], [3.364, 5.613, 14.934], [1.148, 3.276, 16.759], [9.929, 2.595, 15.986], [5.123, 8.45, 14.538], [7.948, 1.858, 17.941], [0.68, 8.978, 12.846], [7.446, 3.364, 14.861], [10.21, 7.433, 17.104], [7.454, 2.28, 19.896], [7.807, 0.518, 15.107], [3.145, 10.643, 15.101], [7.489, 9.235, 19.659], [0.823, 0.545, 19.891], [8.312, 9.47, 17.146]]}, "run_times": ["melt and quench of 2 cells with the learned potential PET-MAD, 64 runs (174 atoms): 2,303 to 6,166 s each on 4 vCPUs (AMD EPYC, Intel Xeon).", "r²SCAN relaxation, 127 runs (174 atoms): 258 to 2,136 s each on 16 vCPUs (AMD EPYC, Intel Xeon).", "HSE06 single point, 4 runs (174 atoms): 678 to 1,135 s each on 16 vCPUs (AMD EPYC)."]}